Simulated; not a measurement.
{"formula": "K3Ag3HgCl8", "space_group": "R-3m", "property": "Bader charges", "method": {"name": "r²SCAN+rVV10, with Bader's analysis of the density", "program": "our DFT code", "known_error": "In our tests on over 100 crystals, our DFT code's and VASP's mean charges of an element differed by 0.01 e in the median, and by about 0.3 e at most, in perchlorates, where our DFT code's match a calculation with all the electrons."}, "notes": ["Sites are numbered by element in the order of the structure's list, and are given only where an element's atoms differ by 0.05 e or more.", "A Bader charge is not an oxidation state: in a salt it's usually smaller, and in an alloy it also counts how the atoms share the space.", "Our own script averages the atoms' charges, and gives any maximum of the density on a bond between two like atoms of a non-metal or metalloid to those atoms.", "The values leave out spin–orbit coupling.", "The remaining notes are on the crystal's structure and ground state.", "r²SCAN+rVV10 puts Cu's and Ag's filled d levels too high, so such a compound's gap is typically 1 to 2 eV too narrow, and can close."], "structure": {"cell": {"a": 8.08, "c": 20.839}, "sites": [["K", "9d", 0.5, 0, 0.5], ["Ag", "9e", 0.5, 0, 0], ["Hg", "3a", 0, 0, 0], ["Cl", "6c", 0, 0, 0.2613], ["Cl", "18h", 0.1628, 0.8372, 0.0699]], "relaxed_in": "r²SCAN+rVV10", "starting_structure": "a calculated one from the Alexandria database"}, "values": {"mean_charges_e": {"K": 0.84, "Ag": 0.62, "Hg": 0.92, "Cl": -0.67}, "charges_of_unlike_sites_e": {"Cl1": -0.72, "Cl2": -0.65}, "mean_basin_volumes_Å3": {"K": 20.6, "Ag": 20.0, "Hg": 20.0, "Cl": 29.9}}, "ground_state": {"method": "r²SCAN+rVV10", "program": "our DFT code", "energy_above_hull_meV_per_atom": 40, "magnetic_order": "none"}, "notes_on_the_results": {"notes": ["The basins leave out 3% of the cell, where the density is under 0.001 electrons per bohr³.", "The remaining notes are on the crystal's structure and ground state.", "The crystal's relaxation began in space group C2/m with 15 atoms in the primitive cell, and ended within 0.03 Å of the higher symmetry of space group R-3m."]}, "run_times": {"this_property": ["Our DFT code, r²SCAN+rVV10 single point with Bader charges (15 atoms, 120 k-points): 17 s on 16 vCPUs (Intel Xeon)."]}}